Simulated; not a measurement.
{"material": "Nb(110) on MoSi-ended Mo₅Si₃(110) (W₅Si₃ structure)", "family": "metal films on ceramics with which they would react", "design": {"metal": "Nb(110)", "substrate": "Mo5Si3(110):MoSi"}, "interface": "Nb(110) on MoSi-ended Mo₅Si₃(110) (W₅Si₃ structure)", "metal_structure": "bcc", "model": "A clean film on a clean face, at 0 K. It is strained to a common cell with at least six of its atoms to a layer, and never to a smaller one or a multiple of that, even where the two lattices match, so it usually meets the face at many different sites. The work of adhesion is the work to part them, or twice the metal's surface energy if that is less. The contact angle follows from it by the Young–Dupré equation.", "method": "r²SCAN+rVV10 with PAW at 450 eV, in the DFT code. The learned potential PET-MAD searched for the face's reconstruction and the film's placing, and DFT relaxed the lowest that it found, with the ceramic's lower half held and the film's outer layers rigid. There is no dipole correction. Each material's crystal and surface energy, and an insulator's band edges, were calculated once beforehand, and aren't among this design's timed runs.", "check_against_measurements": {"summary": "This method failed its check. On 45 pairs that would react, changes in the work of adhesion were 1.3 J/m² from those of liquid drops, mostly read at second hand, where 0.45 was allowed and predicting none gives 0.94. Under half of the large changes had the right sign. The drops' works were divided by 0.78, for temperature. A real drop lies on the products of its reaction, while this film lies on the unreacted crystal. The angle was not scored, and the height and any barrier are unchecked.", "properties": {}}, "known_limit": "The work to part is the strained film's, while the metal's surface energy is the unstrained one. The contact angle, the cap on the work of adhesion and any interface energy therefore mix the two, and may be biased where the strain changes the film's area by over 5%, as it does in this cell. The size of that bias wasn't calculated.", "warnings": ["This face's ending names its highest atoms, or an ionic crystal's highest cation, which needn't make up its whole outer plane."], "work_of_adhesion_J_per_m2": 4.55, "work_to_part_J_per_m2": 4.55, "work_to_part_before_sides_relax_J_per_m2": 4.97, "work_to_part_by_PET_MAD_J_per_m2": 4.01, "given_back_as_sides_relax_J_per_m2": {"film": 0.2, "ceramic": 0.22}, "contact_angle_degrees": 33, "metal_surface_energy_J_per_m2": 2.48, "ceramic_surface_energy_mean_of_both_faces_J_per_m2": 2.82, "first_layer_above_highest_ceramic_atom_angstrom": 1.98, "first_layer_to_nearest_ceramic_atom": {"Nb–Mo": {"least_angstrom": 2.7, "mean_angstrom": 2.77, "film_atoms": 8, "film_atoms_near_the_least": 8, "near_means_within_angstrom": 0.35}, "Nb–Si": {"least_angstrom": 2.68, "mean_angstrom": 3.08, "film_atoms": 8, "film_atoms_near_the_least": 6, "near_means_within_angstrom": 0.35}}, "in_the_top_angstrom_of_a_cell_of_the_bare_face": "1 Si and 2 Mo", "area_angstrom2": 66.5, "film_principal_strains": [0.0479, 0.0327], "angle_as_laid_between_film_shortest_in_plane_bond_and_face_shortest_repeat_degrees": 34.9, "k_mesh": [5, 2, 1], "crystals": ["Mo₅Si₃ is indexed in I4/mcm, with a = 9.626 Å, c = 4.884 Å, as DFT relaxed it. It started from the Crystallography Open Database's entry 1537674, which PET-MAD relaxed first."], "structure_relaxed_by_PET_MAD": {"cell_angstrom": [[1.649, -4.597, 0.0], [12.814, 4.597, 0.0], [0.0, 0.0, 32.374]], "elements": ["Mo", "Mo", "Mo", "Mo", "Si", "Si", "Mo", "Mo", "Mo", "Mo", "Mo", "Mo", "Mo", "Mo", "Si", "Si", "Si", "Si", "Mo", "Mo", "Mo", "Mo", "Si", "Si", "Mo", "Mo", "Mo", "Mo", "Si", "Si", "Si", "Si", "Mo", "Mo", "Mo", "Mo", "Si", "Si", "Mo", "Mo", "Mo", "Mo", "Mo", "Mo", "Mo", "Mo", "Si", "Si", "Si", "Si", "Mo", "Mo", "Mo", "Mo", "Si", "Si", "Mo", "Mo", "Mo", "Mo", "Si", "Si", "Si", "Si", "Nb", "Nb", "Nb", "Nb", "Nb", "Nb", "Nb", "Nb", "Nb", "Nb", "Nb", "Nb", "Nb", "Nb", "Nb", "Nb", "Nb", "Nb", "Nb", "Nb", "Nb", "Nb", "Nb", "Nb", "Nb", "Nb", "Nb", "Nb", "Nb", "Nb", "Nb", "Nb"], "positions_angstrom": [[11.666, 1.905, 18.004], [6.277, -3.231, 18.002], [9.01, 0.945, 18.0], [3.614, -4.189, 18.001], [11.183, -0.943, 18.045], [4.097, -1.343, 18.05], [7.294, 2.704, 17.077], [1.761, -2.038, 17.079], [13.52, -0.24, 17.085], [6.35, -0.397, 17.09], [9.988, 2.392, 15.666], [4.465, -2.374, 15.694], [10.818, 0.083, 15.692], [3.647, -0.085, 15.667], [12.577, 1.975, 15.654], [7.027, -2.712, 15.654], [8.26, 0.419, 15.656], [2.706, -4.263, 15.655], [11.855, 4.279, 14.319], [6.288, -0.361, 14.324], [8.998, -1.937, 14.319], [1.781, -1.975, 14.319], [9.594, 3.492, 13.376], [4.044, -1.193, 13.377], [9.157, 0.714, 13.265], [3.589, -3.922, 13.266], [11.7, 1.626, 13.266], [4.482, 1.586, 13.267], [0.41, -1.146, 12.265], [7.641, -1.147, 12.262], [1.235, -3.444, 12.261], [6.817, 1.152, 12.265], [10.887, 3.906, 11.251], [5.305, -0.691, 11.251], [8.334, 2.99, 11.251], [2.751, -1.607, 11.251], [10.435, 1.149, 11.127], [3.203, 1.149, 11.127], [8.165, 0.335, 10.202], [0.934, 0.335, 10.202], [12.705, 1.964, 10.202], [5.474, 1.964, 10.202], [10.842, 0.014, 8.844], [3.611, 0.014, 8.844], [10.028, 2.284, 8.844], [4.446, -2.312, 8.844], [11.753, 4.216, 8.858], [6.171, -0.381, 8.858], [7.468, 2.679, 8.858], [1.886, -1.918, 8.858], [12.659, 1.947, 7.512], [5.428, 1.947, 7.512], [8.211, 0.352, 7.512], [2.629, -4.245, 7.512], [10.436, 1.149, 6.442], [3.204, 1.149, 6.442], [8.347, 2.994, 6.526], [2.764, -1.603, 6.526], [10.875, 3.901, 6.526], [5.292, -0.696, 6.526], [1.237, -3.448, 5.5], [6.819, 1.149, 5.5], [0.412, -1.149, 5.5], [7.644, -1.149, 5.5], [3.485, 0.292, 20.216], [5.928, -1.412, 19.994], [6.793, 1.143, 19.885], [9.288, -0.902, 19.958], [10.099, 2.01, 20.216], [12.554, 0.276, 19.989], [13.199, 3.455, 19.89], [2.66, -2.574, 19.962], [1.908, -0.512, 22.294], [4.36, -2.187, 22.306], [5.198, 0.664, 22.297], [7.613, -1.151, 22.285], [8.37, 1.632, 22.293], [10.85, -0.115, 22.306], [11.657, 2.814, 22.297], [14.017, 1.152, 22.285], [3.579, 0.004, 24.543], [6.005, -1.719, 24.543], [6.782, 1.154, 24.543], [9.208, -0.57, 24.543], [9.986, 2.303, 24.543], [12.412, 0.579, 24.543], [13.189, 3.452, 24.543], [2.801, -2.869, 24.543], [1.977, -0.57, 26.874], [4.403, -2.294, 26.874], [5.18, 0.579, 26.874], [7.607, -1.145, 26.874], [8.384, 1.728, 26.874], [10.81, 0.004, 26.874], [11.587, 2.877, 26.874], [14.014, 1.154, 26.874]]}, "structure_relaxed_by_DFT": {"cell_angstrom": [[1.649, -4.597, 0.0], [12.814, 4.597, 0.0], [0.0, 0.0, 32.374]], "elements": ["Mo", "Mo", "Mo", "Mo", "Si", "Si", "Mo", "Mo", "Mo", "Mo", "Mo", "Mo", "Mo", "Mo", "Si", "Si", "Si", "Si", "Mo", "Mo", "Mo", "Mo", "Si", "Si", "Mo", "Mo", "Mo", "Mo", "Si", "Si", "Si", "Si", "Mo", "Mo", "Mo", "Mo", "Si", "Si", "Mo", "Mo", "Mo", "Mo", "Mo", "Mo", "Mo", "Mo", "Si", "Si", "Si", "Si", "Mo", "Mo", "Mo", "Mo", "Si", "Si", "Mo", "Mo", "Mo", "Mo", "Si", "Si", "Si", "Si", "Nb", "Nb", "Nb", "Nb", "Nb", "Nb", "Nb", "Nb", "Nb", "Nb", "Nb", "Nb", "Nb", "Nb", "Nb", "Nb", "Nb", "Nb", "Nb", "Nb", "Nb", "Nb", "Nb", "Nb", "Nb", "Nb", "Nb", "Nb", "Nb", "Nb", "Nb", "Nb"], "positions_angstrom": [[11.656, 1.852, 17.933], [6.242, -3.207, 17.934], [9.044, 0.919, 17.926], [3.627, -4.145, 17.927], [11.181, -0.932, 18.003], [4.101, -1.358, 18.004], [7.257, 2.686, 17.069], [1.723, -2.049, 17.069], [13.569, -0.233, 17.081], [6.392, -0.382, 17.085], [9.987, 2.402, 15.639], [4.467, -2.368, 15.65], [10.821, 0.076, 15.649], [3.652, -0.097, 15.64], [12.567, 1.957, 15.62], [7.01, -2.711, 15.62], [8.277, 0.414, 15.616], [2.719, -4.247, 15.617], [11.859, 4.276, 14.314], [6.289, -0.356, 14.313], [8.998, -1.942, 14.312], [1.777, -1.972, 14.312], [9.592, 3.501, 13.366], [4.046, -1.198, 13.366], [9.143, 0.713, 13.252], [3.576, -3.93, 13.252], [11.71, 1.635, 13.253], [4.495, 1.587, 13.253], [0.412, -1.148, 12.258], [7.643, -1.149, 12.256], [1.236, -3.447, 12.256], [6.819, 1.149, 12.258], [10.887, 3.906, 11.251], [5.305, -0.691, 11.251], [8.334, 2.99, 11.251], [2.751, -1.607, 11.251], [10.435, 1.149, 11.127], [3.203, 1.149, 11.127], [8.165, 0.335, 10.202], [0.934, 0.335, 10.202], [12.705, 1.964, 10.202], [5.474, 1.964, 10.202], [10.842, 0.014, 8.844], [3.611, 0.014, 8.844], [10.028, 2.284, 8.844], [4.446, -2.312, 8.844], [11.753, 4.216, 8.858], [6.171, -0.381, 8.858], [7.468, 2.679, 8.858], [1.886, -1.918, 8.858], [12.659, 1.947, 7.512], [5.428, 1.947, 7.512], [8.211, 0.352, 7.512], [2.629, -4.245, 7.512], [10.436, 1.149, 6.442], [3.204, 1.149, 6.442], [8.347, 2.994, 6.526], [2.764, -1.603, 6.526], [10.875, 3.901, 6.526], [5.292, -0.696, 6.526], [1.237, -3.448, 5.5], [6.819, 1.149, 5.5], [0.412, -1.149, 5.5], [7.644, -1.149, 5.5], [3.484, 0.295, 20.171], [5.949, -1.412, 19.95], [6.792, 1.15, 19.871], [9.273, -0.888, 19.924], [10.102, 2.006, 20.172], [12.568, 0.293, 19.952], [13.199, 3.45, 19.871], [2.652, -2.593, 19.924], [1.912, -0.516, 22.2], [4.36, -2.179, 22.212], [5.198, 0.666, 22.204], [7.612, -1.148, 22.194], [8.372, 1.635, 22.2], [10.854, -0.122, 22.214], [11.66, 2.812, 22.205], [14.02, 1.15, 22.195], [3.582, 0.001, 24.393], [6.008, -1.723, 24.393], [6.786, 1.15, 24.393], [9.212, -0.574, 24.393], [9.989, 2.299, 24.393], [12.415, 0.575, 24.393], [13.192, 3.448, 24.393], [2.805, -2.872, 24.393], [1.98, -0.574, 26.724], [4.406, -2.298, 26.724], [5.184, 0.575, 26.724], [7.61, -1.149, 26.724], [8.387, 1.724, 26.724], [10.813, 0.0, 26.724], [11.591, 2.874, 26.724], [14.017, 1.15, 26.724]]}, "notes_on_the_results": {"warnings": ["By PET-MAD's energies of known phases, these two would react, by 0.21 eV an atom. This is their contact before any new phase has grown."]}, "run_times": ["search of a film's placings with PET-MAD (96 atoms): 84 s on 16 vCPUs (AMD EPYC).", "r²SCAN+rVV10 relaxation of a slab, 5 runs (32 to 96 atoms): 50 to 362 s each on 16 vCPUs (Intel Xeon)."]}